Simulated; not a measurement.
{"material": "amorphous Ta₅₃La₂₉Pb₁₈ oxide", "family": "optical oxide films and glasses", "design": {"base": "Ta", "second": "Pb", "second_percent": 18, "third": "La", "third_percent": 29, "fourth": null, "fourth_percent": 0}, "nominal_atomic_percent": {"La": 9.86, "O": 65.99, "Pb": 6.12, "Ta": 18.03}, "method": "One cell of this glass, which learned potentials quenched from the melt and DFT then relaxed. One cell's values scatter about the glass's. Springs kept the hot anions from pairing. So fast a quench leaves more disorder than a real glass has, and the composition may really crystallise or unmix. VASP then calculated the cells in r²SCAN+rVV10 at one k-point, without spin. A cell counts as relaxed if no force is over 0.15 eV/Å. A learned potential proposes how the ions follow a strain or a field, and directions in which it slides are pinned. That can leave one cell's modulus a fifth too high. The moduli are Voigt's averages, an upper bound. Neighbours are counted within 1.32 times the cation's usual distance to its three nearest anions, and their means are over the cations. The mean bond length averages each kind of bond's median. The formation energy is from the elements' crystals and molecules, whose runs had their own cutoff and k-meshes, with no correction. The electrons' responses are plain r²SCAN's. The spectrum is of independent electrons on a finer mesh, with the empty bands raised by HSE06's shift. Tauc's line is fitted where α is 30,000 to 200,000 per cm, and no gap is given where it ends well below the cells' lowest transitions. The index is at 633 nm, from ε∞ in a finite field, with that spectrum's dispersion.", "check_against_measurements": {"summary": "Against measurements on dense films and bulk glasses of oxides and oxynitrides, this method's mean error, and its root-mean-square error in a change, were: density 1% low and 5% (45 cases); Young's modulus 18% low and 21% (29 cases); index 1% high and 3% (34 cases); dielectric constant κ 3% low and 37% (76 cases); Tauc gap 13% low and 23% (31 cases, and 1 with no value). Over amorphous materials of all sorts, they were 1% high and 2% for 50 bond lengths, and 1% high and 13% for 53 coordination numbers. No formation energy or thermal conductivity was compared.", "properties": {"density": {"bar": "met", "least_change_taken_as_resolved": "12%"}, "Young's modulus": {"bar": "missed, with an error in a change of 21% (23% among films), against a bar of 11% and 64% for predicting no change", "least_change_taken_as_resolved": "26%"}, "refractive index": {"bar": "missed, with an error in a change of 4.1% among films, against a bar of 3.5% and 19% for predicting no change", "least_change_taken_as_resolved": "7%"}, "dielectric constant κ": {"bar": "missed, with an error in a change of 37% (45% among films), against a bar of 15% and 90% for predicting no change", "least_change_taken_as_resolved": "57%"}, "Tauc gap": {"bar": "missed, with an error in a change of 23%, against a bar of 9% and 39% for predicting no change", "least_change_taken_as_resolved": "26%"}, "mean bond length": {"bar": "missed, with an error in a change of 2.7% among films, against a bar of 2% and 22% for predicting no change", "least_change_taken_as_resolved": "4%"}, "mean coordination number": {"bar": "missed, with an error in a change of 13% (15% among films), against a bar of 10% and 69% for predicting no change", "least_change_taken_as_resolved": "17%"}}}, "atoms_in_the_cell": {"La": 10, "O": 66, "Pb": 6, "Ta": 18}, "density_g_per_cm3": 7.678, "youngs_modulus_gpa": 77.073, "mean_coordination": 6.088, "mean_bond_length_angstrom": 2.243, "formation_energy_ev_per_atom": -3.092, "static_dielectric_constant": 20.847, "refractive_index": 2.144, "tauc_gap_ev": 4.098, "bulk_modulus_gpa": 77.995, "shear_modulus_gpa": 28.86, "electronic_dielectric_constant": 4.406, "hse06_gap_between_levels_at_gamma_ev": 4.263, "failures": [], "structure_from_the_learned_potential": {"cubic_cell_side_angstrom": 11.513, "positions_angstrom": {"La": [[8.297, 6.363, 1.277], [4.059, 7.099, 3.056], [5.833, 1.247, 3.828], [2.566, 2.698, 2.608], [10.239, 2.31, 8.163], [1.045, 8.125, 1.118], [4.887, 7.617, 11.039], [10.036, 6.098, 6.786], [2.183, 3.912, 7.599], [3.95, 1.916, 10.815]], "O": [[6.6, 3.793, 5.823], [4.026, 4.733, 3.022], [10.361, 7.35, 2.361], [5.49, 6.315, 5.084], [8.226, 2.118, 3.863], [7.766, 7.168, 7.14], [9.497, 3.736, 5.966], [9.891, 11.347, 7.679], [1.796, 0.476, 3.725], [11.114, 7.194, 4.942], [3.036, 5.458, 5.204], [11.028, 4.435, 8.827], [5.997, 1.283, 6.379], [4.819, 2.383, 1.837], [0.459, 9.434, 3.342], [10.709, 1.254, 1.974], [2.355, 8.332, 5.202], [4.916, 2.295, 8.776], [0.748, 2.003, 6.859], [8.16, 5.906, 5.071], [6.304, 3.952, 3.537], [4.443, 4.035, 6.891], [2.466, 9.031, 10.967], [4.033, 2.639, 4.619], [0.898, 5.681, 6.649], [7.531, 9.082, 1.125], [3.103, 0.173, 9.551], [10.1, 9.615, 5.458], [5.828, 6.229, 1.655], [3.068, 6.706, 0.842], [3.956, 10.759, 4.724], [8.136, 0.708, 1.484], [11.502, 10.34, 0.251], [8.091, 10.865, 10.392], [7.603, 11.17, 4.075], [10.223, 7.386, 11.208], [5.377, 9.919, 10.847], [5.682, 7.406, 8.775], [9.93, 4.709, 0.17], [1.903, 1.186, 0.665], [3.285, 9.119, 8.13], [9.01, 4.624, 2.97], [6.094, 8.956, 6.229], [7.194, 4.016, 0.876], [7.157, 6.632, 10.731], [1.511, 6.466, 3.206], [3.419, 6.227, 9.696], [4.362, 4.343, 0.109], [1.061, 10.789, 5.876], [9.407, 10.157, 2.773], [6.157, 1.104, 11.199], [5.936, 8.473, 3.615], [5.936, 10.847, 2.096], [9.213, 6.258, 9.055], [6.82, 4.573, 8.508], [0.625, 10.345, 8.768], [0.847, 2.93, 4.236], [1.692, 4.148, 1.016], [8.287, 8.262, 4.088], [7.84, 2.013, 8.288], [2.884, 9.229, 2.603], [10.859, 8.346, 7.667], [2.396, 3.664, 9.844], [0.907, 6.124, 10.762], [10.421, 0.82, 4.68], [10.925, 1.456, 10.432]], "Pb": [[7.661, 11.229, 8.131], [4.714, 10.687, 6.838], [11.262, 4.794, 2.456], [10.023, 9.379, 10.136], [8.167, 2.337, 11.29], [3.884, 6.991, 7.603]], "Ta": [[10.318, 8.652, 3.756], [5.527, 4.26, 1.68], [11.096, 10.044, 6.988], [7.245, 6.326, 8.867], [4.775, 4.339, 4.964], [0.624, 1.291, 5.079], [9.142, 0.631, 3.088], [2.344, 10.042, 9.428], [8.226, 4.054, 4.591], [0.138, 0.684, 0.425], [2.598, 5.131, 11.121], [6.917, 7.535, 5.372], [6.161, 2.792, 7.539], [7.24, 9.635, 2.922], [2.303, 10.1, 4.133], [10.631, 5.685, 10.309], [6.672, 10.873, 0.174], [1.501, 6.646, 5.073]]}}, "structure_relaxed_by_dft": {"cubic_cell_side_angstrom": 11.453, "positions_angstrom": {"La": [[8.263, 6.363, 1.294], [4.011, 7.049, 3.056], [5.789, 1.226, 3.858], [2.576, 2.648, 2.587], [10.178, 2.277, 8.086], [1.006, 8.071, 1.108], [4.859, 7.606, 10.987], [9.995, 6.042, 6.783], [2.242, 3.832, 7.528], [3.903, 1.887, 10.751]], "O": [[6.553, 3.675, 5.767], [3.997, 4.676, 2.998], [10.308, 7.314, 2.376], [5.464, 6.276, 5.102], [8.174, 2.115, 3.842], [7.782, 7.283, 7.133], [9.478, 3.681, 5.948], [9.843, 11.279, 7.629], [1.791, 0.466, 3.664], [11.047, 7.146, 4.933], [3.035, 5.427, 5.161], [10.882, 4.427, 8.771], [5.971, 1.243, 6.426], [4.818, 2.346, 1.83], [0.47, 9.4, 3.338], [10.636, 1.256, 1.948], [2.4, 8.278, 5.125], [4.796, 2.364, 8.709], [0.802, 1.952, 6.824], [8.074, 5.853, 5.16], [6.279, 3.982, 3.516], [4.474, 4.097, 6.873], [2.462, 8.97, 10.913], [3.982, 2.606, 4.647], [0.884, 5.542, 6.567], [7.483, 9.014, 1.116], [3.167, 0.148, 9.41], [10.028, 9.545, 5.481], [5.775, 6.208, 1.644], [3.049, 6.647, 0.842], [3.976, 10.741, 4.672], [8.072, 0.666, 1.468], [11.393, 10.259, 0.23], [8.087, 10.796, 10.36], [7.562, 11.101, 4.083], [10.17, 7.35, 11.226], [5.343, 9.886, 10.778], [5.639, 7.418, 8.718], [9.853, 4.663, 0.167], [1.881, 1.135, 0.626], [3.125, 9.054, 8.027], [8.963, 4.657, 2.997], [5.996, 8.932, 6.225], [7.185, 4.014, 0.877], [7.124, 6.631, 10.676], [1.478, 6.404, 3.188], [3.401, 6.182, 9.628], [4.345, 4.295, 0.076], [1.101, 10.723, 5.831], [9.34, 10.093, 2.773], [6.131, 1.12, 11.079], [5.892, 8.412, 3.625], [5.882, 10.795, 2.085], [9.198, 6.378, 9.024], [6.857, 4.603, 8.394], [0.578, 10.393, 8.779], [0.846, 2.93, 4.194], [1.681, 4.094, 1.006], [8.24, 8.19, 4.063], [7.779, 2.005, 8.318], [2.906, 9.186, 2.537], [11.048, 8.256, 7.586], [2.334, 3.629, 9.784], [0.9, 6.108, 10.706], [10.37, 0.804, 4.652], [10.823, 1.459, 10.356]], "Pb": [[7.611, 11.14, 8.057], [4.61, 10.668, 6.855], [11.224, 4.701, 2.446], [9.923, 9.291, 10.048], [8.17, 2.346, 11.204], [3.841, 6.959, 7.533]], "Ta": [[10.267, 8.607, 3.772], [5.504, 4.235, 1.649], [11.108, 9.986, 6.961], [7.222, 6.37, 8.81], [4.761, 4.324, 4.923], [0.644, 1.278, 5.033], [9.092, 0.615, 3.08], [2.303, 9.999, 9.383], [8.188, 4.024, 4.588], [0.103, 0.666, 0.392], [2.58, 5.103, 11.048], [6.871, 7.529, 5.372], [6.127, 2.808, 7.535], [7.18, 9.58, 2.906], [2.33, 10.036, 4.083], [10.561, 5.668, 10.264], [6.645, 10.848, 0.178], [1.485, 6.594, 5.054]]}}, "run_times": ["melt and quench on the learned potential PET-MAD-S 1.6 (with VASP's single points, to correct its pressure), 6 runs (100 atoms): 7,825 to 8,417 s each on 4 vCPUs (AMD EPYC).", "r²SCAN+rVV10 relaxation in VASP, 6 runs (100 atoms): 715 to 7,892 s each on 16 vCPUs (AMD EPYC, Intel Xeon).", "r²SCAN response to a field in VASP, 4 runs (100 atoms): 3,081 to 5,934 s each on 16 vCPUs (AMD EPYC, Intel Xeon).", "r²SCAN response to a field in VASP (again, by damped steps, as the Born charges had missed their sum rule), 2 runs (100 atoms): 2,311 to 3,786 s each on 16 vCPUs (AMD EPYC, Intel Xeon).", "r²SCAN+rVV10 force constants in VASP, 4 runs (100 atoms): 893 to 1,730 s each on 16 vCPUs (AMD EPYC, Intel Xeon).", "r²SCAN+rVV10 elastic constants in VASP, 6 runs (100 atoms): 1,178 to 6,202 s each on 16 vCPUs (AMD EPYC, Intel Xeon).", "HSE06 levels in VASP, 4 runs (100 atoms): 517 to 595 s each on 16 vCPUs (AMD EPYC).", "r²SCAN optical spectrum in VASP, 4 runs (100 atoms): 801 to 1,783 s each on 16 vCPUs (AMD EPYC, Intel Xeon).", "r²SCAN response to a field in VASP (again, by damped steps, as the Born charges had missed their sum rule), with no result: 6,379 s on 16 vCPUs (AMD EPYC)."]}